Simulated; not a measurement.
{"formula": "MgPd4Sn", "space_group": "C2/m", "property": "Bader charges", "method": {"name": "r²SCAN, with Bader's analysis of the density", "program": "our DFT code", "known_error": "In our tests on over 100 crystals, our DFT code's and VASP's mean charges of an element differed by 0.01 e in the median, and by about 0.3 e at most, in perchlorates, where our DFT code's match a calculation with all the electrons."}, "notes": ["A Bader charge is not an oxidation state: in a salt it's usually smaller, and in an alloy it also counts how the atoms share the space.", "Our own script averages the atoms' charges, and gives any maximum of the density on a bond between two like atoms of a non-metal or metalloid to those atoms.", "Electrons between the atoms, as in an electride, count as an atom's unless the density has a maximum there.", "The values leave out spin–orbit coupling."], "structure": {"cell": {"a": 9.309, "b": 3.704, "c": 5.89, "beta": 108.87}, "sites": [["Mg", "2a", 0, 0, 0], ["Pd", "4i", 0.3353, 0, 0.1688], ["Pd", "4i", 0.341, 0, 0.6712], ["Sn", "2c", 0, 0, 0.5]], "relaxed_in": "r²SCAN", "starting_structure": "a calculated one from the Alexandria database"}, "values": {"mean_charges_e": {"Mg": 1.61, "Pd": -0.55, "Sn": 0.6}, "mean_basin_volumes_Å3": {"Mg": 5.4, "Pd": 18.4, "Sn": 16.9}}, "ground_state": {"method": "r²SCAN", "program": "our DFT code", "energy_above_hull_meV_per_atom": 93, "magnetic_order": "none"}, "run_times": {"this_property": ["Our DFT code, r²SCAN single point with Bader charges (6 atoms, 972 k-points): 24 s on 4 vCPUs (AMD EPYC)."]}}